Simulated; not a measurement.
{"series": "Guests put into the same voids of amorphous TiSi, in which only the guest changes", "guest": "Au", "host": "amorphous TiSi", "what": "One extra Au atom, put in turn into each cell's roomiest void and the roomiest that lies 4.5 Å or more from that, and the lowest way that was found out of the place in which it comes to rest. That can be the site of a host atom, which it has pushed away. These are single hops, often uphill or with neighbours moving too, and not a path across the film.", "method": "Plane-wave PAW DFT in our DFT code, in neutral cells at the host's own lattice, with a Gaussian smearing of 0.1 eV and no vibrational terms. r²SCAN relaxed the atoms to about 0.025 eV/Å, and ran climbing-image elastic bands to 0.06, at the one k-point (¼, ¼, ¼) and without the program's default test that a top has only one unstable direction. Its energies are single points with a search for lower electronic states, on a shifted 2×2×2 mesh, with a smooth cutoff centred on 510 eV, and are extrapolated to no smearing. PBEsol and RPBE have the same structures, scaled to the host's volume in that functional, with no relaxation or search of their own, so a very low barrier can come out negative. They start from r²SCAN's state, or for a foreign guest from V to Ni afresh, with a moment on it.", "search": "The learned potential PET-MAD-S 1.6 let the guest fall, up to six times, to any lower state that it found within 2 Å or behind a barrier under 0.3 eV. It then pulled it in up to 16 directions until it rested in a well 2 Å or more away, and relaxed up to six of those paths. r²SCAN ran up to four of the lowest. From r²SCAN's start, another learned potential then made bands to up to 32 points around the guest, and r²SCAN ran up to three of the lowest. Where r²SCAN met a lower start, both searches proposed again from there, for up to six rounds in all. r²SCAN's lowest band from the last start that moves the guest 1.8 Å or more is given, with any that ends in a well preferred.", "definitions": "The solution energy is the cell's with the guest, less the host's and that of an atom of the guest's element. Where the host relaxed to a lower state once the guest was taken out, that state is the reference (host_settled_by_eV). The barrier is the path's top over its start, and the top over the element is the sum of those two. Any settling of the glass along the path counts in its top and end. An element's reference is its crystal, relaxed in each functional: face-centred cubic Au. A rate is (kT/h) exp(−barrier/kT), with that prefactor assumed, for a guest that is already at the start. It ignores the hop back, and so is no rate of diffusion. Neighbours lie within 0.45 Å of the sum of the two covalent radii. Charges and volumes are Bader's, and are null where the program warned of unstable basins at or beside the guest, and for Be, whose charges proved erratic. Moments are Hirshfeld's, and in a host that is otherwise no magnet a small one on the cell alone may be an artefact. atoms_near lists those within 3.6 Å of the guest, by their x, y and z from it in Å. band is at the one k-point, and gives each image's distance of the guest from its start in Å, and its energy in eV. Of the other bands, an unfinished one was usually stopped as too high, so its top is no saddle, and one to no well ends under 0.05 eV below its top. band's_warnings are the program's own codes. estimated_change_at_a_relaxed_volume_eV comes from the pressures and the bulk modulus, and isn't included in any value.", "lab_check": "This missed its check. It rests on three loose measurements of Cu's activation energy, with a mark of 25% on average. The last probably includes the energy of solution, and our mean top over the element is 58% under it. We found no value that we could use for amorphous Ta–N, Ta–Si–N, Ti–Si–N, W–N or a carbide. In 32 scored cases in metallic glasses the same barrier was on average 53% off, and too low in all. So these single hops' barriers and rates shouldn't be taken for those of long-range diffusion. No solution energy was checked.", "known_errors": "Sites differ, so in nitrides and carbides a case's mean solution energy has a standard error of about 0.24 eV (34% of its typical size), and its mean barrier one of 0.23 eV (18%). In other hosts those are 0.16 eV (26%) and 0.18 eV (16%). A missed path leaves a barrier too high, and a missed site leaves a solution energy too high and usually its barrier too low. A settling of the glass that no run exposed counts as binding, and leaves a solution energy too low. The later rounds of the search lowered the first round's top by over 0.1 eV in 161 of 791 voids. In 5% of hops the motion across the top is chiefly the host's, so the barrier of the guest's own step may differ. In 15 cases, a search twice as hard from another seed moved 90 solution energies by a mean of 0.24 eV (31% of their mean size): 22 down and 14 up by over 0.1 eV, and at worst by 2.0. It moved 88 barriers by a mean of 0.29 eV (22% of their mean size): 22 down and 24 up by over 0.1 eV, and at worst by 2.5. It moved those 15 cases' mean barriers by a mean of 0.16 eV (12% of their mean size). Going from the one k-point to the mesh moved 1309 barriers of voids and vacancies by a mean of 0.05 eV (5% of their mean size), and a 3×3×3 mesh then moved 16 voids' barriers by a mean of 0.02 eV (1% of their mean size). VASP's r²SCAN, on the same structures, differed from 23 barriers by a mean of 0.005 eV (0.5% of their mean size). The test of a top's order left 13 voids' barriers unchanged, 12 of them in metallic glasses. Three more, in trial cells of nitrides, gave no comparison, as the repeat found a lower start. No larger cell was tried.", "the_host": {"cells": "3 periodic cells with no surface, chosen from four or five for a low energy and no strong Bragg peak, though so small a cell can be partly ordered or demixed. Learned potentials quenched them from the melt (NEP89, under 1 GPa, at about 2, 10 and 30 K/ps). The learned PET-MAD-S 1.6 annealed each briefly and kept whichever of 450 or more local disturbances, swaps of unlike atoms among them, lowered it, and r²SCAN relaxed it to about zero stress. Such a glass can still settle further, and a deposited film can be more porous, less pure or crystalline.", "atoms_in_a_cell": {"Si": 54, "Ti": 54}, "in_r²SCAN_without_spin": {"density_g_cm3": 4.21, "one_cell's_rough_bulk_modulus_GPa": 140, "states_at_the_Fermi_level_per_eV_and_atom": 0.58, "mean_Bader_charges_e": {"Si": -1.16, "Ti": 1.16}}}, "over_the_voids": {"solution_energy_eV": {"count": 6, "mean": {"r²SCAN": 0.5, "PBEsol": 0.42, "RPBE": 0.49}, "r²SCAN's_range": [0.02, 1.17], "r²SCAN's_standard_error": 0.17, "methods'_agreement_beyond_0.05_eV": {"on_each_member's_sign": {"agree": 4, "disagree": 0, "too_close_to_tell": 2}, "on_each_pair's_order": {"agree": 14, "disagree": 0, "too_close_to_tell": 1}}}, "barrier_eV": {"count": 6, "mean": {"r²SCAN": 0.99, "PBEsol": 0.95, "RPBE": 0.88}, "r²SCAN's_range": [0.66, 1.25], "r²SCAN's_standard_error": 0.09, "methods'_agreement_beyond_0.05_eV": {"on_each_member's_sign": {"agree": 6, "disagree": 0}, "on_each_pair's_order": {"agree": 13, "disagree": 2}}}, "top_over_the_element_eV": {"count": 6, "mean": {"r²SCAN": 1.49, "PBEsol": 1.37, "RPBE": 1.37}, "r²SCAN's_range": [1.0, 1.89], "r²SCAN's_standard_error": 0.15, "methods'_agreement_beyond_0.05_eV": {"on_each_member's_sign": {"agree": 6, "disagree": 0}, "on_each_pair's_order": {"agree": 13, "disagree": 0, "too_close_to_tell": 2}}}}, "voids": [{"cell": 1, "solution_energy_eV": {"r²SCAN": 0.45, "PBEsol": 0.36, "RPBE": 0.46}, "barrier_eV": {"r²SCAN": 0.83, "PBEsol": 0.79, "RPBE": 0.73}, "top_over_the_element_eV": {"r²SCAN": 1.27, "PBEsol": 1.15, "RPBE": 1.19}, "end_over_start_eV": {"r²SCAN": 0.03, "PBEsol": -0.01, "RPBE": 0.02}, "log10_of_the_hop's_rate_per_s": {"100 °C": {"r²SCAN": 1.7, "PBEsol": 2.2, "RPBE": 3.1}, "400 °C": {"r²SCAN": 7.0, "PBEsol": 7.2, "RPBE": 7.7, "spread": 0.7}}, "host_settled_by_eV": {"r²SCAN": 0.14}, "in_r²SCAN": {"start's_distance_from_the_void_Å": 0.7, "at_the_start": {"neighbours": {"Si": {"count": 6, "shortest_Å": 2.34, "mean_Å": 2.54}, "Ti": {"count": 4, "shortest_Å": 2.83, "mean_Å": 2.99}}, "charge_e": -1.6, "volume_Å³": 21.8, "moment_μB": 0.0, "atoms_near": "Si -1.60 -0.10 1.71; Si 1.62 -0.15 -1.77; Si 0.12 2.37 -0.79; Si -2.14 -0.25 -1.27; Si 1.93 -1.73 0.15; Ti 1.32 -0.52 2.45; Ti -0.15 -2.43 -1.50; Si 2.11 1.80 0.76; Ti -0.44 2.21 1.90; Ti -0.74 -2.83 1.60; Ti 0.02 1.28 -3.18; Si -2.45 -2.59 -0.45"}, "host_atoms_displaced_over_1_Å_at_the_start": {"Si": 1, "Ti": 1}, "rise_in_the_cell's_pressure_on_insertion_GPa": 1.63, "estimated_change_at_a_relaxed_volume_eV": {"solution_energy": -0.13, "barrier": -0.02}, "at_the_top": {"neighbours": {"Si": {"count": 5, "shortest_Å": 2.39, "mean_Å": 2.49}, "Ti": {"count": 3, "shortest_Å": 2.6, "mean_Å": 2.85}}, "charge_e": -1.46, "volume_Å³": 21.6, "moment_μB": 0.0, "atoms_near": "Si 0.63 -0.54 -2.24; Si -0.91 1.91 -1.24; Si 1.04 -2.23 -0.09; Si -2.31 -0.56 0.84; Ti 0.34 -1.12 2.32; Si 1.87 1.80 0.39; Ti -1.34 1.84 1.56; Ti 2.98 -0.35 -1.07; Si -2.79 -0.44 -1.71; Ti 1.55 2.28 -2.09; Ti -1.01 -2.76 -1.84; Ti 0.88 1.54 3.06; Si 3.25 0.09 1.48"}, "moving_most_across_the_top": "the guest", "at_the_end": {"neighbours": {"Si": {"count": 4, "shortest_Å": 2.34, "mean_Å": 2.5}, "Ti": {"count": 6, "shortest_Å": 2.66, "mean_Å": 2.9}}, "charge_e": -1.68, "volume_Å³": 22.1, "moment_μB": 0.0}, "jump_Å": 1.96, "neighbours_left_behind": 4, "other_atoms_that_moved_over_1_Å": ["Si 1.4"], "band": [[0.0, 0.0], [0.2, 0.1], [0.6, 0.49], [1.0, 0.77], [1.5, 0.45], [1.8, 0.07], [2.0, -0.05]], "other_bands'_tops_eV": ["0.79", "1.15 (unfinished)", "1.26 (unfinished)", "1.35 (unfinished)"], "moved_with_spin": false, "rise_in_the_cell's_pressure_from_start_to_top_GPa": 0.17}}, {"cell": 1, "solution_energy_eV": {"r²SCAN": 0.6, "PBEsol": 0.64}, "barrier_eV": {"r²SCAN": 1.07, "PBEsol": 0.89, "RPBE": 0.97}, "top_over_the_element_eV": {"r²SCAN": 1.66, "PBEsol": 1.53, "RPBE": 1.52}, "end_over_start_eV": {"r²SCAN": 0.69, "PBEsol": 0.75, "RPBE": 0.71}, "log10_of_the_hop's_rate_per_s": {"100 °C": {"r²SCAN": -1.5, "PBEsol": 0.9, "RPBE": -0.2, "spread": 2.4}, "400 °C": {"r²SCAN": 5.2, "PBEsol": 6.5, "RPBE": 5.9, "spread": 1.3}}, "in_r²SCAN": {"start's_distance_from_the_void_Å": 0.9, "at_the_start": {"neighbours": {"Si": {"count": 3, "shortest_Å": 2.41, "mean_Å": 2.48}, "Ti": {"count": 6, "shortest_Å": 2.63, "mean_Å": 2.91}}, "charge_e": -1.32, "volume_Å³": 22.3, "moment_μB": 0.0, "atoms_near": "Si -0.70 -1.57 1.69; Si -0.19 2.28 -0.95; Si 0.32 2.19 1.26; Ti 0.49 -2.39 -0.97; Ti -2.18 1.51 1.01; Ti -0.95 0.13 -2.72; Ti 2.42 0.67 1.52; Ti -2.34 -1.75 -0.24; Si 1.61 -0.19 -2.50; Ti -0.11 0.57 3.17; Si 2.81 1.43 -0.98; Si 2.83 -1.72 1.00; Si -3.24 0.57 -1.38"}, "host_atoms_displaced_over_1_Å_at_the_start": {"Si": 2}, "rise_in_the_cell's_pressure_on_insertion_GPa": 1.9, "estimated_change_at_a_relaxed_volume_eV": {"solution_energy": -0.13, "barrier": -0.03}, "at_the_top": {"neighbours": {"Si": {"count": 6, "shortest_Å": 2.48, "mean_Å": 2.62}, "Ti": {"count": 4, "shortest_Å": 2.59, "mean_Å": 2.68}}, "charge_e": -1.48, "volume_Å³": 20.9, "moment_μB": 0.0, "atoms_near": "Si 0.04 -0.47 -2.44; Si 1.43 1.92 -0.75; Si -2.48 0.38 -0.33; Si -1.07 1.91 1.29; Ti 0.69 0.27 2.48; Ti 1.91 -1.52 -0.90; Ti -1.12 -2.49 -0.33; Ti -0.83 2.11 -1.64; Si -1.93 -0.75 1.94; Si 0.87 -2.13 1.67; Si 3.48 0.62 -0.69"}, "moving_most_across_the_top": "Si, 5.1 Å from the guest", "at_the_end": {"neighbours": {"Si": {"count": 4, "shortest_Å": 2.39, "mean_Å": 2.53}, "Ti": {"count": 6, "shortest_Å": 2.57, "mean_Å": 2.9}}, "charge_e": -1.67, "volume_Å³": 23.0, "moment_μB": 0.0}, "jump_Å": 3.7, "neighbours_left_behind": 7, "other_atoms_that_moved_over_1_Å": ["Si 1.9", "Ti 1.4", "Si 1.2", "Ti 1.2", "Ti 1.1", "Si 1.1"], "band": [[0.0, 0.0], [0.6, 0.13], [0.9, 0.31], [1.0, 0.09], [1.2, 0.34], [1.5, 0.57], [1.6, 0.8], [1.9, 0.39], [2.5, 0.45], [3.2, 0.66], [3.7, 0.43]], "band's_warnings": ["neb_end_point"], "other_bands'_tops_eV": ["1.00", "1.20 (unfinished)", "1.87 (unfinished)", "1.69 (unfinished)"], "moved_with_spin": false, "rise_in_the_cell's_pressure_from_start_to_top_GPa": 0.2}}, {"cell": 2, "solution_energy_eV": {"r²SCAN": 0.1, "PBEsol": 0.04, "RPBE": 0.16}, "barrier_eV": {"r²SCAN": 1.16, "PBEsol": 1.25, "RPBE": 1.09}, "top_over_the_element_eV": {"r²SCAN": 1.26, "PBEsol": 1.29, "RPBE": 1.25}, "end_over_start_eV": {"r²SCAN": 0.66, "PBEsol": 0.67, "RPBE": 0.64}, "log10_of_the_hop's_rate_per_s": {"100 °C": {"r²SCAN": -2.8, "PBEsol": -4.0, "RPBE": -1.8, "spread": 2.2}, "400 °C": {"r²SCAN": 4.5, "PBEsol": 3.8, "RPBE": 5.0, "spread": 1.2}}, "in_r²SCAN": {"start's_distance_from_the_void_Å": 0.4, "at_the_start": {"neighbours": {"Si": {"count": 4, "shortest_Å": 2.35, "mean_Å": 2.41}, "Ti": {"count": 6, "shortest_Å": 2.66, "mean_Å": 2.96}}, "charge_e": -1.67, "volume_Å³": 22.0, "moment_μB": 0.0, "atoms_near": "Si 1.82 -0.63 1.35; Si -1.79 -1.47 0.54; Si 0.81 -0.84 -2.11; Si -1.47 1.90 -0.64; Ti 0.27 2.03 1.70; Ti -1.85 -0.72 -1.90; Ti -0.22 -1.44 2.63; Ti -2.59 0.73 1.46; Ti 0.64 1.87 -2.38; Ti 0.22 -3.08 -0.87; Si 2.06 2.47 -0.41; Si 2.73 -1.81 -0.49; Ti 3.12 0.46 -1.40"}, "host_atoms_displaced_over_1_Å_at_the_start": {}, "rise_in_the_cell's_pressure_on_insertion_GPa": 1.43, "estimated_change_at_a_relaxed_volume_eV": {"solution_energy": -0.07, "barrier": -0.05}, "at_the_top": {"neighbours": {"Si": {"count": 5, "shortest_Å": 2.42, "mean_Å": 2.63}, "Ti": {"count": 6, "shortest_Å": 2.59, "mean_Å": 2.99}}, "charge_e": -1.29, "volume_Å³": 22.6, "moment_μB": 0.0, "atoms_near": "Si -1.34 -1.96 0.45; Si -1.25 1.51 -1.43; Ti 1.07 1.25 2.01; Si 2.18 -1.04 0.98; Si 1.22 -1.53 -2.04; Si 2.38 1.56 -0.38; Ti -1.35 -1.60 -2.01; Ti 1.04 1.12 -2.56; Ti -2.19 -0.09 2.10; Ti 0.45 -2.07 2.32; Ti 0.48 3.19 -0.51"}, "moving_most_across_the_top": "the guest", "at_the_end": {"neighbours": {"Si": {"count": 3, "shortest_Å": 2.36, "mean_Å": 2.48}, "Ti": {"count": 7, "shortest_Å": 2.59, "mean_Å": 2.88}}, "charge_e": -1.64, "volume_Å³": 22.7, "moment_μB": 0.0}, "jump_Å": 2.77, "neighbours_left_behind": 5, "other_atoms_that_moved_over_1_Å": ["Si 1.1"], "band": [[0.0, 0.0], [0.1, 0.13], [0.1, 0.44], [0.4, 1.05], [0.9, 1.23], [1.5, 1.03], [1.9, 0.84], [2.0, 0.82], [2.3, 1.08], [2.7, 0.82], [2.8, 0.68]], "other_bands'_tops_eV": ["1.73", "2.58", "1.40 (unfinished)", "1.62 (unfinished)", "2.08 (unfinished)"], "moved_with_spin": false, "rise_in_the_cell's_pressure_from_start_to_top_GPa": 0.41}}, {"cell": 2, "took_the_site_of_a_host_atom": "Ti", "solution_energy_eV": {"r²SCAN": 0.64, "PBEsol": 0.69, "RPBE": 0.69}, "barrier_eV": {"r²SCAN": 1.25, "PBEsol": 1.14, "RPBE": 1.09}, "top_over_the_element_eV": {"r²SCAN": 1.89, "PBEsol": 1.83, "RPBE": 1.78}, "end_over_start_eV": {"r²SCAN": 0.6, "PBEsol": 0.71, "RPBE": 0.6}, "log10_of_the_hop's_rate_per_s": {"100 °C": {"r²SCAN": -4.0, "PBEsol": -2.5, "RPBE": -1.8, "spread": 2.2}, "400 °C": {"r²SCAN": 3.8, "PBEsol": 4.6, "RPBE": 5.0, "spread": 1.2}}, "in_r²SCAN": {"start's_distance_from_the_void_Å": 2.5, "at_the_start": {"neighbours": {"Si": {"count": 4, "shortest_Å": 2.39, "mean_Å": 2.5}, "Ti": {"count": 6, "shortest_Å": 2.72, "mean_Å": 2.96}}, "charge_e": -1.51, "volume_Å³": 22.6, "moment_μB": 0.0, "atoms_near": "Si 0.71 1.74 1.48; Si -1.81 -1.08 -1.21; Si 1.84 -0.38 -1.67; Si -1.15 1.18 -2.11; Ti -0.19 -2.12 1.69; Ti -2.55 1.15 0.43; Ti 1.35 2.10 -1.43; Si 2.35 -1.79 0.27; Ti 2.35 0.04 1.90; Ti -0.79 0.19 3.03; Ti 0.36 -2.58 -1.77"}, "host_atoms_displaced_over_1_Å_at_the_start": {"Si": 1, "Ti": 1}, "rise_in_the_cell's_pressure_on_insertion_GPa": 1.68, "estimated_change_at_a_relaxed_volume_eV": {"solution_energy": -0.1, "barrier": -0.06}, "at_the_top": {"neighbours": {"Si": {"count": 4, "shortest_Å": 2.39, "mean_Å": 2.53}, "Ti": {"count": 5, "shortest_Å": 2.68, "mean_Å": 2.86}}, "charge_e": -1.45, "volume_Å³": 22.6, "moment_μB": 0.0, "atoms_near": "Si -0.36 -0.17 -2.36; Si 0.08 2.04 -1.53; Si 1.46 1.58 1.37; Si -0.37 -2.59 0.35; Ti -1.34 2.04 1.12; Ti 1.04 -1.31 2.14; Ti -2.12 -1.05 1.40; Ti 1.40 -2.00 -1.57; Si 2.82 0.24 -1.22; Ti -2.76 0.94 -1.42"}, "moving_most_across_the_top": "the guest", "at_the_end": {"neighbours": {"Si": {"count": 4, "shortest_Å": 2.37, "mean_Å": 2.51}, "Ti": {"count": 6, "shortest_Å": 2.64, "mean_Å": 2.86}}, "charge_e": -1.65, "volume_Å³": 23.4, "moment_μB": 0.0}, "jump_Å": 2.2, "neighbours_left_behind": 4, "other_atoms_that_moved_over_1_Å": ["Si 1.8", "Si 1.7", "Ti 1.3"], "band": [[0.0, 0.0], [0.2, -0.04], [0.4, 0.11], [0.8, 0.95], [1.5], [2.1, 0.92], [2.2, 0.73]], "band's_warnings": ["neb_end_point"], "other_bands'_tops_eV": ["1.40", "1.80", "2.14", "1.58 (unfinished)", "1.92 (unfinished)"], "moved_with_spin": false, "rise_in_the_cell's_pressure_from_start_to_top_GPa": 0.41}}, {"cell": 3, "solution_energy_eV": {"r²SCAN": 0.02, "PBEsol": -0.07, "RPBE": 0.02}, "barrier_eV": {"r²SCAN": 0.97, "PBEsol": 1.04, "RPBE": 0.93}, "top_over_the_element_eV": {"r²SCAN": 1.0, "PBEsol": 0.97, "RPBE": 0.94}, "end_over_start_eV": {"r²SCAN": 0.42, "PBEsol": 0.48, "RPBE": 0.41}, "log10_of_the_hop's_rate_per_s": {"100 °C": {"r²SCAN": -0.3, "PBEsol": -1.2, "RPBE": 0.4, "spread": 1.6}, "400 °C": {"r²SCAN": 5.9, "PBEsol": 5.3, "RPBE": 6.2, "spread": 0.9}}, "in_r²SCAN": {"start's_distance_from_the_void_Å": 0.8, "at_the_start": {"neighbours": {"Si": {"count": 4, "shortest_Å": 2.39, "mean_Å": 2.53}, "Ti": {"count": 8, "shortest_Å": 2.65, "mean_Å": 2.93}}, "charge_e": -1.67, "volume_Å³": 22.1, "moment_μB": 0.0, "atoms_near": "Si 1.17 1.33 -1.61; Si -2.21 0.73 -0.61; Si 0.86 -1.81 -1.59; Ti -0.51 -0.49 2.55; Si 2.00 0.02 1.92; Ti 1.28 2.25 1.06; Ti -2.03 -1.92 -0.42; Ti 2.83 -0.32 -0.55; Ti 1.27 -2.39 1.04; Ti -1.49 1.98 1.81; Ti -1.21 -0.19 -2.83; Ti -0.99 2.62 -1.51"}, "host_atoms_displaced_over_1_Å_at_the_start": {"Si": 1}, "rise_in_the_cell's_pressure_on_insertion_GPa": 1.69, "estimated_change_at_a_relaxed_volume_eV": {"solution_energy": -0.1, "barrier": -0.04}, "at_the_top": {"neighbours": {"Si": {"count": 3, "shortest_Å": 2.36, "mean_Å": 2.4}, "Ti": {"count": 7, "shortest_Å": 2.66, "mean_Å": 2.93}}, "charge_e": -1.79, "volume_Å³": 23.2, "moment_μB": 0.0, "atoms_near": "Si 1.17 -1.86 -0.86; Si -1.83 1.52 0.41; Si 0.78 2.01 -1.08; Ti -2.40 -1.12 0.29; Ti 2.68 0.41 0.01; Ti 1.41 -1.77 1.70; Ti -0.72 0.38 2.76; Ti -1.66 0.86 -2.20; Si -0.53 -3.08 0.24; Si 1.86 0.69 2.45; Ti 0.74 2.72 1.46; Ti -0.93 -2.20 -2.39"}, "moving_most_across_the_top": "Si, 2.4 Å from the guest", "at_the_end": {"neighbours": {"Si": {"count": 3, "shortest_Å": 2.39, "mean_Å": 2.56}, "Ti": {"count": 7, "shortest_Å": 2.72, "mean_Å": 2.91}}, "charge_e": -1.67, "volume_Å³": 24.3, "moment_μB": 0.0}, "jump_Å": 2.15, "neighbours_left_behind": 5, "other_atoms_that_moved_over_1_Å": ["Si 2.0", "Si 1.3", "Si 1.3"], "band": [[0.0, 0.0], [0.1, 0.13], [0.2, 0.23], [0.3, 0.35], [0.6, 0.63], [0.9, 0.83], [1.2, 0.91], [0.82], [1.7, 0.64], [1.9, 0.47], [2.1, 0.34]], "other_bands'_tops_eV": ["1.42", "1.85 (unfinished)", "1.66 (unfinished)"], "moved_with_spin": false, "rise_in_the_cell's_pressure_from_start_to_top_GPa": 0.28}}, {"cell": 3, "solution_energy_eV": {"r²SCAN": 1.17, "PBEsol": 0.89, "RPBE": 1.04}, "barrier_eV": {"r²SCAN": 0.66, "PBEsol": 0.6, "RPBE": 0.5}, "top_over_the_element_eV": {"r²SCAN": 1.83, "PBEsol": 1.49, "RPBE": 1.55}, "end_over_start_eV": {"r²SCAN": 0.05, "PBEsol": 0.05, "RPBE": -0.04}, "log10_of_the_hop's_rate_per_s": {"100 °C": {"r²SCAN": 4.0, "PBEsol": 4.8, "RPBE": 6.1, "spread": 2.1}, "400 °C": {"r²SCAN": 8.2, "PBEsol": 8.7, "RPBE": 9.4, "spread": 1.2}}, "in_r²SCAN": {"start's_distance_from_the_void_Å": 0.5, "at_the_start": {"neighbours": {"Si": {"count": 4, "shortest_Å": 2.48, "mean_Å": 2.72}, "Ti": {"count": 6, "shortest_Å": 2.49, "mean_Å": 2.76}}, "charge_e": -1.29, "volume_Å³": 20.8, "moment_μB": 0.0, "atoms_near": "Si 1.91 -1.53 -0.45; Ti 0.88 2.28 -0.47; Ti 0.16 -0.51 2.51; Ti -2.30 -0.20 -1.16; Si -0.20 -1.15 -2.40; Ti -0.46 -2.73 -0.10; Si -2.24 -1.23 1.28; Si -1.68 2.33 0.22; Si 1.31 1.71 2.01; Ti 1.93 0.39 -2.26; Si -0.55 1.40 -2.75; Ti 3.05 0.24 0.77; Si -1.95 0.82 2.81"}, "host_atoms_displaced_over_1_Å_at_the_start": {}, "rise_in_the_cell's_pressure_on_insertion_GPa": 1.62, "estimated_change_at_a_relaxed_volume_eV": {"solution_energy": -0.09, "barrier": -0.03}, "at_the_top": {"neighbours": {"Si": {"count": 2, "shortest_Å": 2.39, "mean_Å": 2.53}, "Ti": {"count": 7, "shortest_Å": 2.6, "mean_Å": 2.83}}, "charge_e": -1.62, "volume_Å³": 23.2, "moment_μB": 0.0, "atoms_near": "Si -1.21 0.14 -2.06; Ti 2.26 1.00 0.80; Ti -1.89 -1.79 0.24; Si 1.90 -1.15 -1.49; Ti -0.17 2.71 -0.15; Ti -0.99 0.63 2.47; Ti 1.20 1.18 -2.34; Ti 0.87 -1.91 2.02; Si 0.73 -2.82 -0.28; Ti -3.17 0.88 -0.66; Si 0.80 2.42 2.25; Ti -0.09 -2.17 -2.66"}, "moving_most_across_the_top": "Si, 2.7 Å from the guest", "at_the_end": {"neighbours": {"Si": {"count": 2, "shortest_Å": 2.45, "mean_Å": 2.49}, "Ti": {"count": 8, "shortest_Å": 2.63, "mean_Å": 2.9}}, "charge_e": -1.52, "volume_Å³": 23.1, "moment_μB": 0.0}, "jump_Å": 2.15, "neighbours_left_behind": 4, "other_atoms_that_moved_over_1_Å": ["Si 2.7", "Ti 1.1", "Si 1.1"], "band": [[0.0, 0.0], [0.3, 0.05], [0.5, 0.18], [0.7, 0.22], [0.8, 0.14], [0.9, 0.14], [1.1, 0.34], [1.6, 0.26], [2.0, -0.01], [2.1, -0.07]], "other_bands'_tops_eV": ["0.66", "0.66", "0.66", "0.66", "0.66"], "moved_with_spin": false, "rise_in_the_cell's_pressure_from_start_to_top_GPa": 0.23}}], "run_times": ["a search for paths on the learned potential PET-MAD-S 1.6 (109 atoms): 2,904 s on 16 vCPUs (AMD EPYC).", "r²SCAN relaxations and elastic bands in our DFT code, for a guest in a void, 12 runs (109 atoms): 33 to 146 s each on one H100.", "searches for saddles and their ends with a learned potential, and not DFT, 6 runs (109 atoms): 47 to 138 s each on one shared H100.", "searches for lower electronic states, and single points in r²SCAN, PBEsol and RPBE, in our DFT code, 8 runs (108 to 109 atoms): 35 to 147 s each on one H100.", "r²SCAN relaxation of an element's crystal in our DFT code (1 atoms): 7 s on 8 vCPUs (AMD EPYC).", "PBEsol relaxation of an element's crystal in our DFT code (1 atoms): 7 s on 8 vCPUs (AMD EPYC).", "RPBE relaxation of an element's crystal in our DFT code (1 atoms): 7 s on 8 vCPUs (AMD EPYC).", "searches for lower electronic states, and single points in r²SCAN, PBEsol and RPBE, in our DFT code, 2 runs (108 atoms): 31 to 33 s each on one H200."]}